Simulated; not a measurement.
{"formula": "Ag2ScInS4", "space_group": "I-4", "property": "band gap", "method": {"name": "HSE06, without phonons or spin–orbit coupling, but for the values that name the coupling", "program": "dft", "known_error": "In our tests on 80 compounds of Cu or Ag, HSE06 missed the measured gap by 0.35 eV on average, and was usually too narrow."}, "notes": ["HSE06's band edges were sought on its k-mesh, at points where the ground state's bands lie at or near their edges, and where its own levels pointed to a narrower gap. So a place that symmetry doesn't fix is usually taken from those bands, and is only rough.", "Coordinates of k are in the reciprocal axes of the conventional cell."], "structure": {"cell": {"a": 5.837, "c": 11.459}, "sites": [["Ag", "2a", 0, 0, 0], ["Ag", "2c", 0, 0.5, 0.25], ["Sc", "2b", 0, 0, 0.5], ["In", "2d", 0, 0.5, 0.75], ["S", "8g", 0.2352, 0.2489, 0.6241]], "relaxed_in": "r²SCAN", "starting_structure": "a calculated one from the Alexandria database"}, "values": {"band_gap_eV": 2.61, "gap_type": "indirect", "valence_top_at": "near k = (0.35, 0.01, 0)", "conduction_bottom_at": "Γ", "least_direct_gap_eV": 2.69, "least_direct_gap_at": "Γ", "band_gap_with_spin_orbit_eV": 2.59}, "ground_state": {"method": "r²SCAN", "program": "dft", "energy_above_hull_meV_per_atom": 75, "band_gap_eV": 1.93, "magnetic_order": "none"}, "notes_on_the_results": {"notes": ["The gap with spin–orbit coupling is HSE06's, less the 0.02 eV that the coupling takes from the gap in r²SCAN on this structure."]}, "run_times": {"this_property": ["HSE06 single point with band energies (8 atoms, 4×4×4 k-mesh, bands at 1 k-point): 15 s on 16 vCPUs (AMD EPYC).", "r²SCAN+SOC single point with band energies (8 atoms, 4×4×4 k-mesh, with a search for the band edges over many further k-points): 18 s on 16 vCPUs (AMD EPYC).", "Together these used 8.8 vCPU-minutes.", "Of these, the runs added for a study of the band edges with spin–orbit coupling (methods run: r²SCAN+SOC) used 4.8 vCPU-minutes.", "A calculation may also rest on runs that weren't added for it."]}}